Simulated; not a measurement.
{"material": "amorphous SiO₂/largely crystalline HfO₂ with an oxide layer of 75% Rb and 25% Nb", "family": "dipole layers between amorphous silica and largely crystalline hafnia", "design": {"dopant": "Nb", "codopant": "Rb", "share": 75}, "added_cations_1e14_per_cm2": {"Nb": 1.81, "Rb": 5.44}, "method": "Learned potentials made this structure. NEP89 quenched the two films, and PET-MAD relaxed them, and then, with every mass set to 25 u, melted the middle of the stack at 5000 K, held it at 3200 K for 4.5 ps, cooled it to 1400 K in 9 ps and then to 100 K, and relaxed it. r²SCAN at 500 eV (PAW, Γ point, dipole correction) then relaxed it for up to 12 steps, towards 0.12 eV/Å. Atoms tagged 0 stayed where the potentials put them, and those tagged 2 moved as one body. The undoped stacks' and crystalline oxides' values were calculated beforehand in the DFT code, with the same PAW files. A threshold shift is the vacuum step of a blank, which is the same stack with a layer of HfO₂, less this stack's.", "check_against_measurements": "This method missed its check: for six elements, differences between mean shifts were 0.32 V off, where 0.25 was allowed and predicting no change gives 0.44. That supports a large change's direction, and not its size. The other quantities are unchecked. No measured shift was compared for Nb. No measured shift was compared for Rb.", "limits": "There is no silicon channel, gate metal or fixed charge, and the layer was put at the interface by hand. The potentials have no explicit long-range electrostatics. PET-MAD's energies favour large dipoles more than r²SCAN's do, so it probably exaggerates differences between layers. The slab's free faces can set its gap. The melt's height is fixed by an assumed volume for each oxide, which the added thickness mostly repeats.", "note": "This is one small glass. Its step scatters from glass to glass by 0.6 to 1.2 V, depending on the layer, so only the mean of many is a prediction. A state's shares are as the DFT code divides it among the atoms, and another division would give other shares.", "zero_of_the_shifts": "The blank only adds HfO₂ to HfO₂, which should shift nothing, yet its vacuum step lies 0.26 ± 0.05 V from that of the stack with no layer, for an unknown cause. So the zero of these shifts is unsure by about that much, and those from the blank were mostly more negative than the measured ones.", "threshold_shift_of_all_cells_V": {"mean": -1.664, "standard_error": 0.115, "cells": 126, "mean_from_the_stack_with_no_layer": -1.396}, "r2SCAN": {"vacuum_step_hafnia_less_silica_eV": 1.021, "slab_gap_eV": 2.947, "highest_filled_state_shares": {"O": 0.93, "Si": 0.0, "Hf": 0.05, "Rb": 0.02, "Nb": 0.0}, "lowest_empty_state_shares": {"O": 0.71, "Si": 0.26, "Hf": 0.0, "Rb": 0.03, "Nb": 0.0}, "threshold_shift_V": -2.606, "largest_force_left_eV_per_angstrom": 0.082, "dopants": {"Nb": {"effective_coordination_number": 4.04, "oxygen_bond_angstrom": 1.896, "share_of_its_oxygens_on_Si": 0.0, "share_of_its_oxygens_on_Hf": 0.7}, "Rb": {"effective_coordination_number": 4.85, "oxygen_bond_angstrom": 2.935, "share_of_its_oxygens_on_Si": 0.35, "share_of_its_oxygens_on_Hf": 0.57}}, "Si_O_Si_bridges": 47, "oxygens_on_one_Si": 2, "O_O_bonds": 0}, "structure_from_the_learned_potentials": {"cell_angstrom": [10.5, 10.5, 30.0], "elements": "O O Si O O O O Si O O O Si O O O Si O Si Si O O O O O O O Si O Si Si O O O Si O O Si O Si O Si O O O O Si O O Si O Si O O O O Si O O Si O O Si Si O O Si Si O Si Si O O O Hf O Hf O Hf Hf Hf Hf Hf O O O O O Hf O O O O O O O Hf O Hf O Hf O Hf O O Hf O Hf O Hf O O O Hf O O O O Hf O O O O O Hf O Hf Hf O O O Hf O Hf O O O O Hf O Hf O O O O Rb Nb O O O Rb Rb Rb O Rb Rb O O O O Nb", "tags": "0111011001111001111101001101100101010000011001100000110001111011000011011112221212222212111212112221222111221211112221221212112112111111222221211111111111111111", "positions_angstrom": [[8.967, 6.445, 8.492], [8.797, 9.64, 15.152], [1.325, 3.295, 12.194], [5.048, 6.745, 10.077], [9.405, 0.626, 8.378], [8.331, 5.675, 12.733], [9.145, 4.752, 10.525], [9.169, 3.607, 6.623], [5.308, 5.463, 5.665], [4.098, 2.507, 11.451], [8.298, 8.314, 12.96], [7.666, 7.081, 12.168], [3.702, 7.812, 12.054], [7.286, 8.563, 8.256], [1.901, 3.538, 7.905], [0.873, 0.228, 12.114], [8.75, 0.687, 10.832], [2.028, 4.329, 9.294], [9.729, 10.46, 9.786], [2.956, 9.396, 10.017], [4.008, 9.13, 7.745], [3.603, 4.72, 9.448], [6.119, 5.39, 8.097], [0.86, 5.498, 9.166], [4.648, 10.377, 11.736], [7.75, 0.51, 13.171], [3.455, 10.267, 8.74], [8.321, 2.956, 12.311], [3.408, 9.341, 11.56], [6.698, 5.622, 6.545], [3.082, 10.198, 5.583], [0.664, 0.173, 10.502], [2.336, 0.606, 7.917], [8.738, 9.743, 13.579], [7.866, 4.524, 6.198], [0.927, 1.772, 12.546], [9.377, 0.523, 6.752], [7.292, 7.122, 6.19], [1.704, 3.716, 6.303], [3.676, 7.601, 5.45], [1.979, 0.696, 6.322], [2.186, 9.854, 12.486], [6.096, 7.025, 12.546], [3.804, 6.419, 7.629], [4.608, 0.813, 9.263], [4.167, 3.63, 12.713], [6.447, 1.643, 11.034], [8.884, 2.026, 6.299], [8.414, 7.812, 9.167], [9.402, 3.874, 8.208], [4.685, 5.792, 8.82], [0.396, 0.261, 6.174], [1.566, 3.465, 10.593], [2.557, 3.757, 13.096], [2.661, 4.949, 5.74], [9.754, 5.168, 9.113], [0.123, 4.007, 5.941], [0.063, 4.245, 12.659], [7.804, 1.477, 11.848], [4.352, 5.165, 12.09], [7.796, 7.304, 10.589], [7.172, 8.71, 6.622], [9.062, 4.377, 12.062], [5.144, 3.296, 13.88], [8.358, 9.813, 6.253], [4.127, 9.036, 6.128], [3.829, 6.07, 6.046], [2.122, 2.226, 5.746], [4.786, 6.634, 11.672], [4.909, 1.247, 10.842], [5.762, 9.239, 5.956], [9.566, 8.86, 9.592], [7.409, 8.047, 17.103], [0.264, 3.163, 19.109], [0.515, 9.402, 17.097], [3.817, 9.471, 23.016], [0.315, 5.589, 24.496], [2.064, 1.634, 24.119], [7.061, 8.516, 19.039], [7.312, 4.227, 23.026], [5.516, 5.71, 20.326], [2.065, 6.886, 24.124], [9.055, 5.637, 22.544], [7.317, 8.034, 24.55], [9.053, 0.386, 22.533], [0.315, 8.032, 24.546], [3.849, 9.746, 20.941], [0.314, 4.223, 23.021], [7.331, 9.752, 20.858], [1.612, 4.77, 18.712], [3.893, 1.751, 20.201], [5.568, 8.356, 22.735], [3.782, 4.579, 20.866], [2.064, 5.636, 22.54], [9.966, 6.993, 18.209], [3.788, 8.515, 19.264], [7.312, 2.782, 24.548], [7.314, 9.472, 23.016], [9.061, 3.11, 22.732], [9.083, 5.739, 20.459], [9.064, 8.356, 22.732], [0.314, 9.472, 23.017], [7.309, 0.34, 24.49], [0.321, 4.409, 20.874], [0.431, 8.455, 19.332], [2.041, 9.793, 19.232], [9.06, 1.636, 24.118], [5.563, 3.11, 22.734], [2.156, 0.849, 20.475], [5.566, 5.638, 22.542], [3.783, 7.055, 20.687], [7.498, 6.972, 20.224], [5.498, 0.634, 20.492], [7.068, 2.697, 17.035], [3.816, 0.337, 24.489], [2.066, 3.107, 22.729], [0.315, 2.78, 24.541], [9.043, 0.533, 20.32], [5.562, 0.387, 22.53], [3.815, 8.031, 24.546], [7.346, 4.525, 20.937], [2.065, 8.357, 22.732], [10.032, 6.739, 15.702], [5.566, 6.886, 24.129], [9.018, 9.426, 18.857], [7.392, 3.233, 18.825], [5.562, 1.632, 24.119], [2.232, 5.952, 16.079], [5.37, 7.278, 18.81], [0.306, 0.339, 24.489], [9.297, 8.304, 16.651], [7.146, 1.736, 20.201], [2.146, 5.827, 20.419], [0.144, 9.744, 20.905], [5.517, 9.87, 18.932], [0.367, 1.791, 20.652], [7.311, 5.59, 24.506], [9.063, 6.887, 24.128], [3.811, 2.779, 24.548], [3.815, 4.223, 23.023], [2.062, 0.384, 22.536], [5.803, 4.495, 18.803], [3.814, 5.589, 24.498], [0.297, 6.979, 20.691], [5.554, 0.974, 15.438], [0.753, 5.723, 17.066], [0.14, 4.032, 16.787], [2.144, 1.033, 15.676], [9.068, 4.443, 18.907], [9.58, 1.75, 15.854], [1.289, 6.84, 13.633], [3.701, 3.525, 17.22], [3.534, 9.499, 17.165], [7.622, 4.881, 15.543], [4.764, 7.257, 16.035], [1.714, 1.689, 18.403], [10.208, 10.017, 12.956], [9.228, 1.844, 18.742], [2.119, 7.311, 18.79], [2.027, 0.094, 17.17]]}, "structure_after_r2SCAN": {"cell_angstrom": [10.5, 10.5, 30.0], "elements": "O O Si O O O O Si O O O Si O O O Si O Si Si O O O O O O O Si O Si Si O O O Si O O Si O Si O Si O O O O Si O O Si O Si O O O O Si O O Si O O Si Si O O Si Si O Si Si O O O Hf O Hf O Hf Hf Hf Hf Hf O O O O O Hf O O O O O O O Hf O Hf O Hf O Hf O O Hf O Hf O Hf O O O Hf O O O O Hf O O O O O Hf O Hf Hf O O O Hf O Hf O O O O Hf O Hf O O O O Rb Nb O O O Rb Rb Rb O Rb Rb O O O O Nb", "tags": "0111011001111001111101001101100101010000011001100000110001111011000011011112221212222212111212112221222111221211112221221212112112111111222221211111111111111111", "positions_angstrom": [[8.967, 6.445, 8.492], [8.689, 9.758, 15.163], [1.305, 3.31, 12.21], [5.025, 6.762, 10.06], [9.405, 0.626, 8.378], [8.315, 5.699, 12.724], [9.149, 4.778, 10.525], [9.169, 3.607, 6.623], [5.308, 5.463, 5.665], [4.048, 2.531, 11.376], [8.244, 8.349, 12.98], [7.646, 7.107, 12.178], [3.675, 7.837, 12.036], [7.286, 8.563, 8.256], [1.901, 3.538, 7.905], [0.828, 0.245, 12.139], [8.69, 0.668, 10.801], [2.025, 4.324, 9.305], [9.711, 10.458, 9.796], [2.936, 9.412, 10.011], [4.008, 9.13, 7.745], [3.601, 4.715, 9.424], [6.119, 5.39, 8.097], [0.86, 5.498, 9.166], [4.617, 10.402, 11.729], [7.689, 0.534, 13.135], [3.455, 10.267, 8.74], [8.329, 2.968, 12.261], [3.378, 9.367, 11.565], [6.698, 5.622, 6.545], [3.082, 10.198, 5.583], [0.634, 0.185, 10.517], [2.336, 0.606, 7.917], [8.677, 9.79, 13.594], [7.866, 4.524, 6.198], [0.884, 1.793, 12.54], [9.377, 0.523, 6.752], [7.292, 7.122, 6.19], [1.704, 3.716, 6.303], [3.676, 7.601, 5.45], [1.979, 0.696, 6.322], [2.154, 9.88, 12.484], [6.072, 7.032, 12.508], [3.804, 6.419, 7.629], [4.608, 0.813, 9.263], [4.155, 3.635, 12.658], [6.421, 1.687, 11.012], [8.884, 2.026, 6.299], [8.414, 7.812, 9.167], [9.402, 3.874, 8.208], [4.685, 5.792, 8.82], [0.396, 0.261, 6.174], [1.546, 3.478, 10.6], [2.558, 3.747, 13.087], [2.661, 4.949, 5.74], [9.754, 5.168, 9.113], [0.123, 4.007, 5.941], [0.057, 4.28, 12.662], [7.776, 1.498, 11.827], [4.296, 5.185, 12.048], [7.804, 7.33, 10.594], [7.172, 8.71, 6.622], [9.052, 4.4, 12.067], [5.192, 3.258, 13.746], [8.358, 9.813, 6.253], [4.127, 9.036, 6.128], [3.829, 6.07, 6.046], [2.122, 2.226, 5.746], [4.75, 6.652, 11.661], [4.891, 1.266, 10.838], [5.762, 9.239, 5.956], [9.579, 8.856, 9.559], [7.262, 8.238, 17.162], [0.084, 3.382, 19.2], [0.341, 9.637, 17.133], [3.634, 9.723, 23.077], [0.133, 5.841, 24.557], [1.882, 1.886, 24.18], [6.895, 8.754, 19.106], [7.13, 4.479, 23.087], [5.348, 5.959, 20.401], [1.883, 7.138, 24.185], [8.873, 5.889, 22.606], [7.135, 8.286, 24.612], [8.87, 0.638, 22.594], [0.132, 8.284, 24.608], [3.666, 9.999, 20.994], [0.132, 4.475, 23.082], [7.155, 9.986, 20.902], [1.445, 4.963, 18.775], [3.706, 1.971, 20.195], [5.385, 8.608, 22.796], [3.612, 4.818, 20.907], [1.881, 5.888, 22.602], [9.829, 7.191, 18.265], [3.616, 8.746, 19.331], [7.13, 3.034, 24.61], [7.132, 9.724, 23.077], [8.879, 3.362, 22.794], [8.912, 5.971, 20.529], [8.882, 8.608, 22.793], [0.131, 9.724, 23.079], [7.127, 0.592, 24.552], [0.136, 4.648, 20.929], [0.266, 8.67, 19.416], [1.866, 10.004, 19.284], [8.878, 1.888, 24.18], [5.381, 3.362, 22.796], [1.978, 1.059, 20.535], [5.384, 5.89, 22.604], [3.596, 7.303, 20.758], [7.352, 7.22, 20.282], [5.312, 0.864, 20.553], [6.858, 2.896, 17.151], [3.634, 0.589, 24.55], [1.884, 3.359, 22.791], [0.133, 3.032, 24.603], [8.863, 0.751, 20.396], [5.38, 0.639, 22.592], [3.633, 8.283, 24.608], [7.169, 4.764, 20.985], [1.883, 8.609, 22.793], [9.925, 6.957, 15.76], [5.384, 7.138, 24.19], [8.861, 9.637, 18.905], [7.214, 3.468, 18.936], [5.38, 1.884, 24.18], [2.104, 6.106, 16.13], [5.212, 7.519, 18.902], [0.124, 0.591, 24.55], [9.162, 8.488, 16.743], [6.955, 1.969, 20.288], [1.978, 6.053, 20.488], [-0.022, 9.99, 20.956], [5.35, 10.108, 18.98], [0.205, 2.03, 20.723], [7.129, 5.842, 24.568], [8.881, 7.139, 24.189], [3.629, 3.031, 24.61], [3.632, 4.475, 23.084], [1.879, 0.636, 22.597], [5.653, 4.772, 18.86], [3.632, 5.841, 24.559], [0.123, 7.218, 20.765], [5.443, 1.106, 15.596], [0.626, 5.915, 17.135], [-0.051, 4.261, 16.806], [2.06, 1.158, 15.694], [8.892, 4.672, 18.961], [9.362, 1.87, 16.06], [1.204, 6.889, 13.7], [3.589, 3.632, 17.494], [3.359, 9.646, 17.245], [7.605, 5.144, 15.815], [4.614, 7.354, 16.218], [1.498, 1.882, 18.428], [10.154, 10.029, 12.958], [9.038, 2.075, 18.835], [1.946, 7.513, 18.846], [1.873, 0.284, 17.22]]}, "run_times": ["melt and quench of 2 cells with the learned potential PET-MAD, 64 runs (160 atoms): 2,134 to 6,205 s each on 4 vCPUs (AMD EPYC, Intel Xeon).", "r²SCAN relaxation, 126 runs (160 atoms): 122 to 906 s each on 16 vCPUs (AMD EPYC, Intel Xeon).", "HSE06 single point, 4 runs (160 atoms): 405 to 897 s each on 16 vCPUs (AMD EPYC, Intel Xeon)."]}